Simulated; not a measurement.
{"formula": "CeSm4N5", "space_group": "I4/m", "property": "relaxed structure and formation energy", "method": {"name": "r²SCAN", "program": "our DFT code", "known_error": "On compounds of trivalent lanthanides with 4f in the core in our tests, it missed measured volumes by 1.5% and five formation enthalpies by 0.1 eV per atom on average. Its competing phases and elements may have used any of our builds. Put on one zero, their energies agreed within 0.13 meV per atom in nine of ten, but about one magnetic run in fifty ended in another state."}, "notes": ["A learned potential took the relaxation's first steps, and DFT finished it. No distortion of lower symmetry was looked for, except any that an order of spins or orbitals brings, so the crystal may be unstable against one.", "The hull is built from a list of measured and predicted phases of these elements, in the same method. Most of those were relaxed by a learned potential and then loosely by DFT, which in a few left the potential's cell as it was.", "The states at the Fermi level are averaged over about 0.1 eV.", "A label such as N1 counts that element's sites, in the structure's order.", "Our list of phases has no other structure of this formula, so none was compared.", "Sm is calculated as trivalent, with its 4f electrons held in the core, so their moment and levels are left out. Its PAW file is pslibrary's, regenerated with an added f projector that was set by agreement with VASP."], "values": {"formation_energy_eV_per_atom": -1.746, "energy_above_hull_meV_per_atom": 1, "band_gap_eV": 0.0, "states_at_fermi_level_per_eV_per_atom": 0.29, "unenhanced_sommerfeld_coefficient_mJ_per_K2_per_mol_of_atoms": 0.68, "density_g_per_cm3": 8.41, "volume_Å3_per_atom": 16.02, "magnetic_order_without_the_4f_moments_of_Sm": "none", "dimensions_of_bonding": 3, "is_polar": false, "nearest_neighbours_Å": {"Ce–N": 2.45, "Sm–N": 2.5}, "neighbours": {"Ce": "6 N (4 at 2.45 and 2 at 2.52 Å) and 12 Sm (4 at 3.56 and 8 at 3.57 Å) [CeN₆ octahedron]", "Sm": "6 N at 2.50 to 2.59 Å, 9 Sm (7 at 3.56 and 2 at 3.57 Å) and 3 Ce (1 at 3.56 and 2 at 3.57 Å) [SmN₆ octahedron]", "N1": "2 Ce at 2.52 Å and 4 Sm at 2.53 Å", "N2": "1 Ce at 2.45 Å and 5 Sm at 2.50 to 2.59 Å"}, "lowest_mixture_of_other_formulas": [{"formula": "CeSm5N6", "space_group": "C2/m", "share_of_atoms": 0.9, "formation_energy_eV_per_atom": -1.748, "structure_is_from": "Alexandria"}, {"formula": "CeSmN2", "space_group": "R-3m", "share_of_atoms": 0.1, "formation_energy_eV_per_atom": -1.73, "structure_is_by_analogy": true}], "energy_above_that_mixture_meV_per_atom": 1}, "structure": {"cell": {"a": 7.969, "c": 5.045}, "sites": [["Ce", "2a", 0, 0, 0], ["Sm", "8h", 0.1993, 0.3995, 0], ["N", "2b", 0, 0, 0.5], ["N", "8h", 0.0961, 0.7077, 0]], "relaxed_in": "r²SCAN", "before_relaxation": {"source": "a calculated one from the Alexandria database", "space_group": "I4/m", "cell": {"a": 7.999, "c": 5.064}, "sites": [["Ce", "2a", 0, 0, 0], ["Sm", "8h", 0.1994, 0.3994, 0], ["N", "2b", 0, 0, 0.5], ["N", "8h", 0.0959, 0.7085, 0]]}}, "notes_on_the_results": {"notes": ["Through its 6 N, Ce shares edges with 12 Sm, and corners with 2 Ce (Ce–N–Ce 180°) and 4 Sm. Through its 6 N, Sm shares edges with 3 Ce and 9 Sm, and corners with 1 Ce and 5 Sm (Sm–N–Sm 177 to 180°).", "The formation energy is relative to fcc Ce, rhombohedral Sm (with weak antiferromagnetic 5d moments in r²SCAN; another order or stacking of that metal may lie slightly lower) and N₂ molecules.", "The relaxed crystal is itself among the listed phases, one from Alexandria.", "Formation energies here have false steps from one lanthanide to the next. The energy above the hull mostly cancels these steps. r²SCAN leaves the 4f electron of trivalent Ce at the Fermi level, which can make an insulator a metal. A partly filled 4f shell has several states in r²SCAN, and a calculation can end in one that is up to 0.1 eV per atom above the lowest. These calculations overstate the lanthanides' contraction.", "No lower state came from starting with parallel or opposed spins. The first, coarse run had moments, which died in the relaxation.", "In r²SCAN the crystal came out without moments, but a metal with much Sm can have a lower state with weak 5d moments, as the element has. Its formation energy, and any height above the hull, would then be slightly too high."]}, "run_times": {"relaxation_and_ground_state": ["The learned potential PET-OMat, first guess at the structure, which DFT may not use (10 atoms): 6 s on 4 vCPUs (AMD EPYC).", "Our DFT code, r²SCAN single point, 6 runs (10 atoms): from 10 s (81 k-points, spin-polarised) to 27 s (640 k-points) on 4 vCPUs (Intel Xeon), summing to 1.7 min.", "Our DFT code, r²SCAN single point, 3 runs (20 atoms, 128 k-points, spin-polarised, light settings): 18 to 26 s each on 16 vCPUs (Intel Xeon), summing to 62 s.", "Our DFT code, r²SCAN relaxation, 2 runs (10 atoms, 256 k-points, spin-polarised, 5 steps): 15 to 17 s each on 16 vCPUs (Intel Xeon).", "Our DFT code, r²SCAN single point with band energies (10 atoms, 320 k-points, bands at 194 k-points): 13 s on 16 vCPUs (Intel Xeon).", "Together these used 36 vCPU-minutes."]}}